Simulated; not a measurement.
{"formula": "CuTa2O6", "space_group": "Pmmm", "property": "lattice thermal conductivity", "of": {"temperature_K": 600}, "method": {"name": "the phonons' Boltzmann equation with three-phonon, four-phonon and isotope scattering but none by spins, and wave-like tunnelling between branches, on forces from r²SCAN", "program": "The DFT code, phono3py 4.13 and FourPhonon 1.3, with our own scripts for the force constants", "known_error": "In our test of r²SCAN near 300 K on 7 crystals with such strongly damped phonons, it was typically a factor of 1.4 from the measured value, and mostly too low. None of those was a metal or a magnet, or held hydrogen."}, "notes": ["The crystal is taken as perfectly ordered, and any mixing of its elements on one kind of site, as in a solid solution, would usually lower the conductivity, and greatly if their masses differ widely.", "The conductivity is a mean over directions, for the perfect lattice as it is at 0 K, whether or not that survives to this temperature.", "The force constants were fitted to the forces in 40 randomly displaced supercells, with Born charges found by perturbation theory with PBEsol+U, on the crystal as relaxed in that, with a U of 7 eV on Cu.", "The forces are those of the ferrimagnetic state that was calculated, at 0 K. Heat that the spins carry is left out, and so is their scattering of phonons. That scattering would lower the lattice's part, above all where the spins are disordered. In our test at 300 K, MnF₂, MnO and MnTe, and NiO and Fe₂O₃ with a U, came out at 0.7 to 1.4 times their measured conductivities, but Cr₂O₃ at 3.4 times.", "The strongest bonds set the cubic forces' share, which says little of a loosely held atom.", "The carriers' medians are weighted by the heat that each mode carries, and that of the free path needn't be the product of the other two. These medians follow whichever modes still carry the heat, so more scattering can raise them.", "Branches are counted from the lowest at each wavevector.", "The phonons' mesh has 125 wavevectors, and a listed mode's share of the heat is that of all its equivalent wavevectors together. The modes nearest Γ also stand for the longer waves that the mesh misses, so their shares, and those of the lowest frequencies, depend on the mesh.", "Tunnelling between branches is in the conductivity, and is left out of the shares of the heat and of the medians.", "The grains' walls are taken to scatter every phonon.", "The heat capacity and the diffusivity too are the vibrations' alone.", "Wavevectors q are in the reciprocal axes of the conventional cell.", "The values leave out spin–orbit coupling.", "The remaining notes are on the crystal's structure and ground state.", "r²SCAN can choose the wrong magnetic order, or give one to a crystal that really has none."], "caution": "Some of these results are doubtful; see the notes after them.", "structure": {"cell": {"a": 7.483, "b": 7.516, "c": 7.552}, "sites": [["Cu", "1a", 0, 0, 0], ["Cu", "1b", 0.5, 0, 0], ["Cu", "1c", 0, 0, 0.5], ["Cu", "1f", 0.5, 0.5, 0], ["Ta", "8A", 0.2522, 0.255, 0.2535], ["O", "4u", 0, 0.1876, 0.1817], ["O", "4v", 0.5, 0.2874, 0.3104], ["O", "4w", 0.3118, 0, 0.1828], ["O", "4x", 0.1948, 0.5, 0.2932], ["O", "4y", 0.3131, 0.3164, 0], ["O", "4z", 0.1873, 0.1811, 0.5]], "relaxed_in": "r²SCAN", "starting_structure": "a calculated one from the Open Quantum Materials Database"}, "values": {"conductivity_W_per_m_K": 4.7, "conductivity_by_axis_W_per_m_K": null, "isotopically_pure_conductivity_W_per_m_K": 4.7, "conductivity_in_100_nm_grains_W_per_m_K": 4.0, "frequency_below_which_heat_is_carried_in_100_nm_grains_cm-1": {"50%": 78, "90%": 167}, "percent_of_heat_by_the_lowest_three_branches_in_100_nm_grains": 29, "lattice_thermal_diffusivity_mm2_per_s": 1.4, "isochoric_heat_capacity_MJ_per_m3_K": 3.24, "heat_carriers": {"median_free_path_nm": 12, "median_speed_km_per_s": 3.3, "median_lifetime_ps": 3.5, "percent_of_heat_capacity_that_carries_half_the_heat": 1.6}, "frequency_below_which_heat_is_carried_cm-1": {"50%": 75, "90%": 140}, "percent_of_heat_by_frequency_cm-1": {"0 to 25": 8, "25 to 50": 8, "50 to 75": 34, "75 to 100": 29, "100 to 125": 7, "125 to 150": 5, "150 to 175": 2, "175 to 200": 1, "200 to 225": 1, "225 to 250": 1, "over 250": 5}, "percent_of_heat_by_branch": {"1": 18, "2": 11, "3": 6, "4": 7, "5": 10, "6": 7, "7 to 108": 42}, "modes_that_carry_the_most_heat": [{"branch": 2, "at": "q = (0, 0, 1/5)", "equivalent_wavevectors": 2, "frequency_cm-1": 24, "speed_km_per_s": 2.3, "lifetime_ps": 66, "percent_of_heat": 2.7}, {"branch": 7, "at": "q = (1/5, 1/5, 0)", "equivalent_wavevectors": 4, "frequency_cm-1": 78, "speed_km_per_s": 5.6, "lifetime_ps": 5.9, "percent_of_heat": 2.4}, {"branch": 1, "at": "q = (0, 0, 1/5)", "equivalent_wavevectors": 2, "frequency_cm-1": 23, "speed_km_per_s": 2.4, "lifetime_ps": 54, "percent_of_heat": 2.3}, {"branch": 7, "at": "q = (0, 0, 1/5)", "equivalent_wavevectors": 2, "frequency_cm-1": 61, "speed_km_per_s": 6.5, "lifetime_ps": 6.7, "percent_of_heat": 2.1}, {"branch": 7, "at": "q = (0, 1/5, 0)", "equivalent_wavevectors": 2, "frequency_cm-1": 63, "speed_km_per_s": 6.8, "lifetime_ps": 6.1, "percent_of_heat": 2.1}, {"branch": 8, "at": "q = (1/5, 0, 0)", "equivalent_wavevectors": 2, "frequency_cm-1": 64, "speed_km_per_s": 6.8, "lifetime_ps": 5.7, "percent_of_heat": 2.1}, {"branch": 7, "at": "q = (1/5, 0, 1/5)", "equivalent_wavevectors": 4, "frequency_cm-1": 74, "speed_km_per_s": 5.1, "lifetime_ps": 5.9, "percent_of_heat": 2.0}, {"branch": 1, "at": "q = (1/5, 0, 0)", "equivalent_wavevectors": 2, "frequency_cm-1": 24, "speed_km_per_s": 2.4, "lifetime_ps": 47, "percent_of_heat": 2.0}], "heat_capacity_weighted_anharmonic_linewidth_percent_of_frequency": 4.6, "cubic_forces_at_classical_thermal_displacements_percent_of_harmonic": 21, "four_phonon_percent_of_heat_carrying_phonons_scattering": 14, "tunnelling_percent_of_conductivity": 19}, "ground_state": {"method": "r²SCAN", "program": "dft", "energy_above_hull_meV_per_atom": 2, "magnetic_order": "ferrimagnetic", "kind_of_order_is_decided_in_this_method": false}, "notes_on_the_results": {"notes": ["The values by direction aren't settled, since the mesh of phonons is too coarse for them.", "The conductivity would be 15% higher without four-phonon scattering, and 2% lower in the relaxation-time approximation.", "Our own correction for the longest sound waves, which phono3py's mesh samples poorly, gives 11% of the conductivity.", "Tunnelling isn't calculated again for the mean values without four-phonon scattering, with one isotope of each element and in grains, but is held at 0.88 W/(m K).", "By the fitted force constants, the lowest optical mode at Γ is 34 cm⁻¹, with 99% of its kinetic energy on Ta; and the lowest mode of the waves that double the cell, at q = (0, 0, 1/2), is 35 cm⁻¹, with 98% of its kinetic energy on Ta. Under 40 cm⁻¹ the fit can be off by tens of cm⁻¹, and can hide a weak instability.", "At 600 K its phonons are strongly damped. Heat then also shifts their frequencies, which is left out, and can change the value by a third or more.", "A separate calculation of its harmonic spectrum, by frozen waves, found no imaginary mode at its own wavevectors.", "The remaining notes are on the crystal's structure and ground state.", "The magnetic order is undecided, since the lowest states are too close to rank with confidence. Its opposed Cu moments are equal, as in an antiferromagnet, and it counts as ferrimagnetic only because no symmetry relates their sites.", "Without a U, the gap in r²SCAN of a compound with moments on an open d shell can be several times too narrow."]}, "run_times": {"this_property": ["Drawing of randomly displaced supercells: 3 s on 4 vCPUs (Intel Xeon).", "r²SCAN single point, 44 runs (spin-polarised): from 51 s (108 atoms, 6 k-points) to 5.3 min (180 atoms, 12 k-points) on 16 vCPUs, summing to 82 min.", "PBEsol+U single point, 2 runs (36 atoms, 3×3×3 k-mesh, spin-polarised): 32 to 55 s each on 4 vCPUs (AMD EPYC).", "PBEsol+U single point (36 atoms, 96 k-points, spin-polarised): 27 s on 16 vCPUs (AMD EPYC).", "PBEsol+U search for the lowest filling of the orbitals (36 atoms, 8 k-points, spin-polarised, light settings): 61 s on 4 vCPUs (AMD EPYC).", "PBEsol+U relaxation (36 atoms, 3×3×3 k-mesh, spin-polarised, 5 steps): 15 s on 16 vCPUs (AMD EPYC).", "PBEsol+U single point with band energies, 2 runs (36 atoms, 96 k-points, spin-polarised): 24 s (bands at 8 k-points) and 39 s (bands at 39 k-points) on 16 vCPUs (AMD EPYC).", "PBEsol+U DFPT permittivity and Born charges with their ground state (36 atoms, 36 k-points, 144-point k-mesh for the field's response in a reduced basis, spin-polarised): 11 min on 16 vCPUs (AMD EPYC).", "phono3py and FourPhonon, phonon Boltzmann transport with three-phonon scattering and randomly sampled four-phonon processes, after a fit of force constants to given forces (36 atoms, 125 three-phonon q-points): 4.4 min on 16 vCPUs (AMD EPYC).", "Together these used 26 vCPU-hours."]}}